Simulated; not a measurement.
{"formula": "MnSnF6", "space_group": "R-3", "property": "Mössbauer parameters", "of": {"nucleus": "119Sn"}, "method": {"name": "r²SCAN", "program": "dft", "known_error": "In our tests its isomer shifts missed 27 measured ones by 0.12 mm/s on average, and its splittings were typically a quarter off, and too large for tin(II)."}, "notes": ["The parameters are for atoms at rest. They are calculated without the U, on the structure and in the magnetic order that r²SCAN+U gave. The splitting has the sign of eQVzz, for the excited nucleus's tabulated quadrupole moment Q of −132 mb (Stone, IAEA, INDC(NDS)-0833, 2021).", "The hyperfine field rests on the calculated magnetic order, leaves out its orbital and dipolar parts, and isn't given as a value. At Sb in Pd₂MnSb it was 15% too large (Phys. Rev. C 13, OSTI 7362589).", "The isomer shift is against CaSnO₃ or SnO₂, from the density at the nucleus by a straight line that is fitted to measured shifts. How well it ranks similar crystals hasn't been tested.", "Spin–orbit coupling is left out, which can move the gradients at and beside Sn. In our tests it moved some heavy elements' by next to nothing, and Bi's in Bi₂Se₃ by over half.", "The gradients are those of the magnetic state, whose order, uneven filling of the orbitals or slight distortion can give a site a gradient or an asymmetry that the structure's symmetry forbids.", "The remaining notes are on the crystal's structure and ground state.", "In our tests on five chlorides and bromides, the gap in r²SCAN with a U was up to 1.5 eV too narrow. We have tested no fluoride, whose gap may be several eV too narrow.", "r²SCAN+U can choose the wrong magnetic order, or give one to a crystal that really has none."], "values": {"sites": {"Sn": {"isomer_shift_mm_per_s": -0.28, "quadrupole_splitting_mm_per_s": 0.07, "Vzz_1e21_V_per_m2": -0.89, "asymmetry": 0.01, "Vzz_axis": "along c", "contact_hyperfine_field_T": null}}}, "structure": {"cell": {"a": 5.286, "c": 14.329}, "sites": [["Mn", "3a", 0, 0, 0], ["Sn", "3b", 0, 0, 0.5], ["F", "18f", 0.012, 0.3836, 0.2467]], "relaxed_in": "r²SCAN+U (U = 1.7 eV on Mn)", "starting_structure": "a calculated one from the Materials Project"}, "ground_state": {"method": "r²SCAN+U", "program": "dft", "energy_above_hull_meV_per_atom": 0, "magnetic_order": "antiferromagnetic"}, "notes_on_the_results": {"notes": ["At Sn the calculation gives a contact hyperfine field of size 14.3 T.", "By Löwdin's projections, Sn's valence shell holds 0.71 s and 1.18 p electrons, of which the p orbital along the axis of Vzz holds 0.40 electrons, and the two across it 0.39 each on average. These counts move charge from anions to cations, so they compare only between sites with like neighbours, and to about 0.03 electron. So small an imbalance says little about the gradient. In a few test crystals an s electron was worth about +3.6 mm/s of shift, and a p electron −0.4."]}, "run_times": {"this_property": ["r²SCAN single point, 3 runs (16 atoms, spin-polarised): from 9 s (48 k-points) to 28 s (168 k-points) on 16 vCPUs (AMD EPYC), summing to 61 s.", "r²SCAN single point with electric field gradients (16 atoms, 168 k-points, spin-polarised): 50 s on 16 vCPUs (Intel Xeon).", "Together these used 30 vCPU-minutes."]}}